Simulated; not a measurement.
{"formula": "Ho2Si4CN6", "space_group": "P2_1/c", "property": "point defect", "of": {"defect": "N vacancy", "site": ["N", "4e", 0.2561, 0.5348, 0.7769]}, "method": {"name": "DD-RSH-CAM supercell at one k-point, with the atoms held where r²SCAN left them after a search in PBEsol, and corrected for its size", "program": "VASP 6.6.1, with our DFT code for the band gap and the permittivities, and pydefect 0.10.1 for the correction", "known_error": "Seven anion vacancies' levels were 0.2 eV from measured ones on average."}, "notes": ["VASP then ran DD-RSH-CAM on five of the defect's structures and on the perfect cell, with the atoms held. Those are the states that were stable in r²SCAN or might become so, and the hybrid hasn't tested any other charge. The valence-band top is the perfect cell's highest level, moved by r²SCAN's step from its k-point to the true top, and the gap of 5.0 eV is DD-RSH-CAM's by our DFT code. The 4f electrons of Ho are held in the core, so any band edge, level or trapping that they would bring is left out. DD-RSH-CAM's share of exact exchange falls from 100% at short range to 19% at long range, which is the inverse of the crystal's electronic permittivity, and is half way between at 0.3 Å.", "The remaining notes are on the crystal's structure and ground state.", "Ho is calculated as trivalent, with its 4f electrons held in the core, so their moment and levels are left out. Its PAW file is pslibrary's, regenerated with an added f projector that was set by agreement with VASP.", "The gap in r²SCAN is usually too narrow, but the 4f levels that are left out, above all Pr's and Tb's, can really lie inside a wide gap, and make the real one narrower still."], "caution": "Some of these results are doubtful; see the notes after them.", "values": {"host_band_gap_eV": 5.0, "stable_charges": [3, 1, -1], "further_charges_may_be_stable": true, "transition_levels": [{"charges": "+3/+1", "above_valence_band_eV": 1.45, "below_conduction_band_eV": 3.55}, {"charges": "+1/-1", "above_valence_band_eV": 3.91, "below_conduction_band_eV": 1.1}]}, "structure": {"cell": {"a": 5.901, "b": 9.9, "c": 11.839, "beta": 119.6}, "sites": [["Ho", "4e", 0.1552, 0.0877, 0.4175], ["Ho", "4e", 0.1707, 0.0669, 0.9057], ["Si", "4e", 0.1786, 0.2269, 0.6589], ["Si", "4e", 0.2974, 0.7046, 0.8234], ["Si", "4e", 0.3354, 0.7124, 0.5792], ["Si", "4e", 0.4957, 0.521, 0.2502], ["C", "4e", 0.475, 0.7089, 0.247], ["N", "4e", 0.0056, 0.2099, 0.0014], ["N", "4e", 0.021, 0.2388, 0.2466], ["N", "4e", 0.2023, 0.0532, 0.6362], ["N", "4e", 0.2561, 0.5348, 0.7769], ["N", "4e", 0.4409, 0.5445, 0.6009], ["N", "4e", 0.4598, 0.7126, 0.9902]], "relaxed_in": "r²SCAN", "starting_structure": "a calculated one from the Materials Project"}, "ground_state": {"method": "r²SCAN", "program": "our DFT code", "energy_above_hull_meV_per_atom": 0, "magnetic_order_without_4f_moments": "none"}, "notes_on_the_results": {"notes": ["Charges from +3 to −1 were calculated, in a supercell of 104 atoms whose images lie 11.5 Å apart. There, at one mean-value k-point, away from Γ, VASP relaxed 15 defect structures with PBEsol, and then, with r²SCAN, the best at each charge that the defect held. A relaxation stops, often at its first step in the second functional, once it is predicted to gain under 4 meV more in the first or 8 meV in the second, and that gain is counted. One that runs out of steps may have up to 50 meV left. The size correction (after Kumagai and Oba) uses a static permittivity of 14.0 to 18.9 by axis. Of three sites it is on the one that is lowest at a charge of +3, by 0.19 and 0.30 eV in PBEsol. Its other charges were started only there, and on another site its levels may differ. Of the six sites that N has, only three were calculated.", "As the Fermi level rises through the gap, the defect's charge seems to go from +3 to +1, then −1. (+3/+1) lies 1.45 eV above the valence-band top and 3.55 eV below the conduction-band bottom. It takes more than one electron at once (negative U), and there the charge +2 lies 0.17 eV higher. (+1/−1) lies 3.91 eV above the valence-band top and 1.10 eV below the conduction-band bottom. It takes more than one electron at once, but there the charge 0 lies 0.02 eV higher, so near that a negative U isn't shown.", "Counting from the valence-band top, the study from r²SCAN's energies, in HSE06's gap of 4.4 eV, has (+3/+1) at 1.07 eV; (+1/0) at 3.52 eV; (0/−1) at 3.54 eV. That puts (+3/+1) 3.35 eV, (+1/0) 0.90 eV and (0/−1) 0.88 eV below HSE06's conduction-band bottom.", "At a charge of +3, its 2 nearest Si (at first 1.74 Å away) move about 0.4 Å outwards. At a charge of +1, its 2 nearest Si (at first 1.74 Å away) move about 0.1 Å inwards. At a charge of −1, its 2 nearest Si (at first 1.74 Å away) move about 0.05 Å inwards.", "The study in r²SCAN has these doubts, which the hybrid hasn't tested. A separate search, for the crystal's doping limits, found this defect lower, with a formation energy at the valence-band top of 5.94 eV at a charge of −1, 9.95 eV at −2 and 14.46 eV at −3, though perhaps on another site. So a stable charge or a level may be missing or wrong here."]}, "run_times": {"this_property": ["Our DFT code, r²SCAN DFPT permittivity and Born charges with their ground state (52 atoms, 16 k-points, 72-point k-mesh for the field's response in a reduced basis): 18 min on 16 vCPUs (Intel Xeon).", "Our DFT code, RPA@r²SCAN dielectric matrix at one q-point with its ground state (52 atoms, 2 k-points, 2,509 empty bands, 100 eV screening cutoff): 4.0 min on 16 vCPUs (Intel Xeon).", "Our DFT code, DD-RSH-CAM single point (52 atoms, 8 k-points): 6.8 min on 16 vCPUs (Intel Xeon).", "Our DFT code, DD-RSH-CAM's screened stand-in single point with band energies (52 atoms, 8 k-points, bands at 2 k-points): 5.9 min on 16 vCPUs (Intel Xeon).", "Our DFT code, r²SCAN single point (52 atoms, 16 k-points): 12 s on 16 vCPUs (Intel Xeon).", "Our DFT code, HSE06 single point with band energies (52 atoms, 8 k-points, bands at 2 k-points): 5.1 min on 16 vCPUs (Intel Xeon).", "Our DFT code, r²SCAN single point with band energies (52 atoms, 45 k-points, bands at 4 k-points): 22 s on 16 vCPUs (Intel Xeon).", "Our DFT code, r²SCAN DFPT Γ-point phonons, permittivity and Born charges with their ground state (52 atoms, 16 k-points, 72-point k-mesh for the field's response in a reduced basis): 91 min on 16 vCPUs (Intel Xeon).", "pydefect, finite-size charge corrections, 20 runs: 1 to 3 s each on 4 vCPUs (AMD EPYC), summing to 46 s.", "Its runs, timed or not, include those on the perfect crystal, and the semilocal search for the defect's structures."]}}